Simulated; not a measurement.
{"material": "amorphous SiO₂/largely crystalline HfO₂ with an oxide layer of 75% Mo and 25% Sc", "family": "dipole layers between amorphous silica and largely crystalline hafnia", "design": {"dopant": "Sc", "codopant": "Mo", "share": 75}, "added_cations_1e14_per_cm2": {"Mo": 5.44, "Sc": 1.81}, "method": "Learned potentials made this structure. NEP89 quenched the two films, and PET-MAD relaxed them, and then, with every mass set to 25 u, melted the middle of the stack at 5000 K, held it at 3200 K for 4.5 ps, cooled it to 1400 K in 9 ps and then to 100 K, and relaxed it. r²SCAN at 500 eV (PAW, Γ point, dipole correction) then relaxed it for up to 12 steps, towards 0.12 eV/Å. Atoms tagged 0 stayed where the potentials put them, and those tagged 2 moved as one body. The undoped stacks' and crystalline oxides' values were calculated beforehand in the DFT code, with the same PAW files. A threshold shift is the vacuum step of a blank, which is the same stack with a layer of HfO₂, less this stack's.", "check_against_measurements": "This method missed its check: for six elements, differences between mean shifts were 0.32 V off, where 0.25 was allowed and predicting no change gives 0.44. That supports a large change's direction, and not its size. The other quantities are unchecked. No measured shift was compared for Mo. Measured with Sc alone, in other stacks: −0.05 V for a whole film of its oxide, with fixed charge taken out (Adachi et al., ECS Transactions 11(4), 157, 2007).", "limits": "There is no silicon channel, gate metal or fixed charge, and the layer was put at the interface by hand. The potentials have no explicit long-range electrostatics. PET-MAD's energies favour large dipoles more than r²SCAN's do, so it probably exaggerates differences between layers. The slab's free faces can set its gap. The melt's height is fixed by an assumed volume for each oxide, which the added thickness mostly repeats.", "note": "This is one small glass. Its step scatters from glass to glass by 0.6 to 1.2 V, depending on the layer, so only the mean of many is a prediction. A state's shares are as the DFT code divides it among the atoms, and another division would give other shares.", "zero_of_the_shifts": "The blank only adds HfO₂ to HfO₂, which should shift nothing, yet its vacuum step lies 0.26 ± 0.05 V from that of the stack with no layer, for an unknown cause. So the zero of these shifts is unsure by about that much, and those from the blank were mostly more negative than the measured ones. This layer's mean shift is negative from the blank and positive from the stack with no layer, so the calculation doesn't show which way it moves a threshold.", "threshold_shift_of_all_cells_V": {"mean": -0.142, "standard_error": 0.07, "cells": 127, "mean_from_the_stack_with_no_layer": 0.121}, "r2SCAN": {"vacuum_step_hafnia_less_silica_eV": -1.838, "slab_gap_eV": 2.212, "highest_filled_state_shares": {"O": 0.96, "Si": 0.03, "Hf": 0.0, "Mo": 0.01, "Sc": 0.0}, "lowest_empty_state_shares": {"O": 0.39, "Si": 0.03, "Hf": 0.0, "Mo": 0.58, "Sc": 0.0}, "threshold_shift_V": -0.058, "largest_force_left_eV_per_angstrom": 0.275, "dopants": {"Mo": {"effective_coordination_number": 4.07, "oxygen_bond_angstrom": 1.8, "share_of_its_oxygens_on_Si": 0.29, "share_of_its_oxygens_on_Hf": 0.42}, "Sc": {"effective_coordination_number": 5.27, "oxygen_bond_angstrom": 2.122, "share_of_its_oxygens_on_Si": 0.33, "share_of_its_oxygens_on_Hf": 0.78}}, "Si_O_Si_bridges": 41, "oxygens_on_one_Si": 14, "O_O_bonds": 0}, "structure_from_the_learned_potentials": {"cell_angstrom": [10.5, 10.5, 30.0], "elements": "O O O O Si Si O Si Si Si Si O O Si O O O O Si O O O Si O O O Si Si O Si Si Si Si O O O O Si O O O Si O Si O O O O Si O O O O O O Si Si O Si O O O O O Si O O O O Si O O Hf O O O O O O O O O O O O O O Hf O Hf O Hf O O Hf O O O O O Hf Hf O Hf O O O O O Hf O Hf Hf Hf O Hf O Hf O Hf O O O O O O Hf Hf Hf O Hf O O O Hf Hf Hf O O O O Hf Hf O Mo Mo Sc Mo O O O Mo O O O O Mo O O O O Mo O O O O O O O O O Sc O", "tags": "11100110101111110100100100100100010101110111101110000011010011101010010111211112112221122211221212112121222222211222121212121112221211212112111211111111111111111111111111111", "positions_angstrom": [[1.26, 3.177, 10.496], [7.855, 7.211, 14.849], [3.185, 6.908, 12.426], [1.158, 9.436, 7.187], [10.282, 9.322, 7.993], [4.794, 7.01, 12.54], [5.294, 6.929, 15.973], [3.871, 9.848, 6.501], [0.938, 1.913, 14.431], [7.702, 5.45, 6.453], [3.713, 0.284, 9.448], [5.143, 8.58, 12.851], [1.277, 5.919, 10.796], [7.91, 5.948, 15.861], [3.975, 0.499, 13.132], [9.492, 4.26, 12.585], [6.388, 6.367, 6.254], [0.172, 0.568, 11.054], [8.786, 3.986, 8.846], [4.925, 8.612, 6.331], [10.219, 4.67, 9.083], [4.45, 1.598, 8.823], [5.206, 7.167, 7.014], [9.571, 8.958, 12.214], [5.641, 7.363, 8.579], [8.546, 9.056, 5.413], [3.921, 1.612, 14.316], [4.771, 2.083, 7.31], [7.656, 3.997, 5.718], [1.168, 4.651, 9.771], [1.164, 9.407, 5.575], [3.706, 4.853, 7.91], [9.131, 0.048, 5.816], [4.734, 5.025, 9.177], [3.899, 6.18, 6.974], [8.242, 3.461, 10.251], [9.299, 10.493, 7.446], [8.38, 3.386, 11.84], [6.369, 0.391, 12.246], [4.923, 1.265, 15.561], [9.624, 7.906, 7.533], [0.115, 9.441, 11.094], [0.014, 0.781, 15.097], [7.461, 1.011, 13.269], [4.546, 9.986, 10.624], [0.422, 7.996, 5.167], [2.515, 0.93, 10.344], [5.569, 6.646, 11.153], [4.839, 6.57, 9.723], [3.931, 3.467, 7.078], [6.352, 2.299, 7.177], [4.395, 0.877, 6.266], [0.125, 0.099, 5.11], [2.744, 9.601, 5.317], [6.026, 4.161, 19.112], [1.33, 1.69, 11.191], [9.46, 7.758, 5.897], [10.17, 6.702, 13.587], [7.792, 2.586, 6.524], [8.871, 6.288, 5.677], [6.923, 4.095, 12.271], [8.493, 1.861, 12.334], [9.344, 5.182, 15.779], [8.246, 1.367, 5.534], [4.977, 10.082, 12.2], [8.867, 2.793, 7.735], [1.513, 8.592, 11.315], [2.251, 5.004, 8.608], [7.91, 5.144, 8.058], [2.266, 7.173, 11.101], [3.472, 9.816, 8.089], [10.253, 9.133, 9.563], [9.077, 8.59, 14.109], [0.716, 6.955, 17.986], [1.475, 9.521, 24.887], [7.495, 6.126, 17.371], [5.787, 2.32, 20.8], [5.728, 9.473, 20.468], [0.339, 6.134, 20.672], [6.718, 6.022, 24.89], [3.23, 9.501, 21.306], [8.593, 4.306, 19.098], [1.79, 7.77, 23.07], [9.533, 9.526, 24.838], [9.529, 6.03, 24.845], [5.527, 7.311, 18.803], [8.199, 9.763, 17.062], [5.57, 0.773, 24.459], [4.32, 4.28, 22.877], [8.162, 6.026, 23.368], [8.768, 9.582, 21.348], [4.501, 7.793, 20.751], [4.32, 0.773, 22.872], [7.046, 4.275, 23.074], [7.094, 5.933, 19.346], [7.044, 0.774, 23.074], [3.053, 6.262, 21.175], [4.276, 6.033, 24.836], [8.369, 0.62, 19.319], [3.316, 6.123, 17.693], [5.574, 4.274, 24.462], [4.579, 0.659, 20.773], [7.044, 7.774, 23.077], [4.7, 4.079, 20.733], [1.793, 0.773, 23.07], [9.572, 0.774, 22.884], [9.532, 2.524, 24.839], [6.719, 9.524, 24.89], [1.79, 4.277, 23.065], [2.908, 9.522, 23.354], [4.277, 9.525, 24.827], [9.652, 0.916, 20.836], [2.016, 5.946, 19.43], [0.327, 0.772, 24.465], [9.571, 4.277, 22.885], [5.57, 7.774, 24.463], [8.041, 7.894, 19.381], [0.328, 4.273, 24.466], [8.33, 5.963, 21.178], [0.325, 7.771, 24.469], [1.059, 0.62, 20.141], [1.474, 6.019, 24.888], [0.717, 8.659, 20.458], [1.475, 2.526, 24.881], [3.307, 0.336, 19.187], [3.224, 2.36, 21.154], [7.284, 2.496, 19.186], [2.91, 6.024, 23.357], [8.16, 9.524, 23.366], [4.277, 2.525, 24.826], [9.83, 4.373, 20.695], [6.718, 2.524, 24.886], [0.833, 9.661, 17.939], [5.624, 5.989, 20.892], [8.162, 2.524, 23.365], [9.443, 7.733, 20.801], [2.909, 2.526, 23.352], [8.405, 2.374, 17.34], [8.4, 2.569, 21.104], [9.572, 7.771, 22.884], [3.105, 4.252, 19.551], [1.836, 2.554, 19.349], [7.0, 9.589, 18.56], [4.319, 7.773, 22.874], [1.803, 9.564, 19.373], [0.128, 5.022, 13.921], [9.881, 3.694, 17.304], [4.219, 0.836, 17.261], [0.266, 3.317, 14.999], [2.868, 0.031, 16.696], [8.034, 10.313, 14.146], [4.421, 7.501, 17.28], [3.359, 7.243, 9.89], [5.262, 5.736, 13.482], [0.422, 2.727, 20.887], [3.028, 8.077, 19.199], [6.017, 4.03, 13.841], [0.72, 4.339, 18.902], [4.408, 3.134, 13.797], [0.022, 8.461, 15.524], [0.492, 2.028, 17.856], [1.228, 7.432, 16.358], [2.482, 1.86, 14.94], [6.809, 2.324, 14.092], [1.263, 1.94, 12.8], [1.614, 4.774, 13.205], [5.092, 9.383, 17.453], [3.508, 2.354, 17.828], [2.837, 8.192, 16.231], [1.351, 5.95, 15.473], [6.846, 4.713, 15.264], [9.627, 0.665, 16.949], [5.904, 1.002, 18.53]]}, "structure_after_r2SCAN": {"cell_angstrom": [10.5, 10.5, 30.0], "elements": "O O O O Si Si O Si Si Si Si O O Si O O O O Si O O O Si O O O Si Si O Si Si Si Si O O O O Si O O O Si O Si O O O O Si O O O O O O Si Si O Si O O O O O Si O O O O Si O O Hf O O O O O O O O O O O O O O Hf O Hf O Hf O O Hf O O O O O Hf Hf O Hf O O O O O Hf O Hf Hf Hf O Hf O Hf O Hf O O O O O O Hf Hf Hf O Hf O O O Hf Hf Hf O O O O Hf Hf O Mo Mo Sc Mo O O O Mo O O O O Mo O O O O Mo O O O O O O O O O Sc O", "tags": "11100110101111110100100100100100010101110111101110000011010011101010010111211112112221122211221212112121222222211222121212121112221211212112111211111111111111111111111111111", "positions_angstrom": [[1.35, 3.183, 10.47], [8.522, 7.407, 14.697], [3.208, 7.013, 12.42], [1.158, 9.436, 7.187], [10.282, 9.322, 7.993], [4.82, 7.116, 12.509], [6.035, 7.078, 15.69], [3.871, 9.848, 6.501], [1.182, 1.758, 14.32], [7.702, 5.45, 6.453], [3.769, 0.259, 9.424], [5.206, 8.676, 12.812], [1.312, 5.934, 10.786], [8.47, 6.069, 15.58], [4.12, 0.659, 12.935], [9.717, 4.321, 12.443], [6.388, 6.367, 6.254], [0.176, 0.653, 10.878], [8.786, 3.986, 8.846], [4.925, 8.612, 6.331], [10.224, 4.651, 9.116], [4.45, 1.598, 8.823], [5.206, 7.167, 7.014], [9.814, 9.227, 12.449], [5.641, 7.363, 8.579], [8.546, 9.056, 5.413], [4.146, 1.731, 14.152], [4.771, 2.083, 7.31], [7.656, 3.997, 5.718], [1.187, 4.661, 9.773], [1.164, 9.407, 5.575], [3.706, 4.853, 7.91], [9.131, 0.048, 5.816], [4.732, 5.029, 9.18], [3.899, 6.18, 6.974], [8.226, 3.459, 10.231], [9.299, 10.493, 7.446], [8.51, 3.505, 11.802], [6.528, 0.448, 12.199], [5.276, 1.263, 15.254], [9.624, 7.906, 7.533], [0.142, 9.527, 11.084], [0.304, 0.5, 14.904], [7.545, 1.175, 13.223], [4.69, 10.004, 10.55], [0.422, 7.996, 5.167], [2.568, 0.864, 10.314], [5.571, 6.686, 11.136], [4.834, 6.577, 9.715], [3.931, 3.467, 7.078], [6.352, 2.299, 7.177], [4.395, 0.877, 6.266], [0.125, 0.099, 5.11], [2.744, 9.601, 5.317], [6.717, 4.131, 18.825], [1.401, 1.677, 11.094], [9.46, 7.758, 5.897], [10.9, 6.615, 13.299], [7.792, 2.586, 6.524], [8.871, 6.288, 5.677], [7.101, 4.324, 12.226], [8.606, 1.981, 12.302], [9.851, 5.208, 15.494], [8.246, 1.367, 5.534], [5.121, 10.16, 12.112], [8.867, 2.793, 7.735], [1.535, 8.651, 11.225], [2.251, 5.004, 8.608], [7.91, 5.144, 8.058], [2.27, 7.217, 11.087], [3.472, 9.816, 8.089], [10.177, 9.128, 9.584], [9.449, 9.17, 14.416], [1.39, 6.844, 17.766], [2.252, 9.459, 24.58], [8.127, 6.172, 17.117], [6.506, 2.342, 20.583], [6.499, 9.415, 20.208], [1.102, 6.06, 20.425], [7.494, 5.961, 24.583], [3.99, 9.437, 21.001], [9.283, 4.3, 18.807], [2.566, 7.709, 22.764], [10.309, 9.464, 24.531], [10.306, 5.968, 24.538], [6.275, 7.406, 18.495], [8.832, 9.617, 16.654], [6.346, 0.711, 24.152], [5.096, 4.218, 22.57], [8.938, 5.965, 23.061], [9.523, 9.536, 21.034], [5.252, 7.75, 20.455], [5.096, 0.712, 22.565], [7.822, 4.213, 22.767], [7.84, 5.91, 19.061], [7.821, 0.713, 22.767], [3.853, 6.124, 20.891], [5.052, 5.971, 24.528], [9.183, 0.492, 18.914], [4.131, 5.949, 17.362], [6.35, 4.213, 24.155], [5.361, 0.643, 20.438], [7.82, 7.713, 22.77], [5.385, 4.084, 20.433], [2.569, 0.711, 22.763], [10.348, 0.713, 22.577], [10.308, 2.463, 24.532], [7.495, 9.463, 24.583], [2.567, 4.215, 22.758], [3.684, 9.461, 23.047], [5.053, 9.464, 24.52], [10.408, 0.854, 20.515], [2.726, 5.89, 19.166], [1.104, 0.711, 24.158], [10.348, 4.215, 22.578], [6.346, 7.712, 24.156], [8.79, 7.859, 19.093], [1.104, 4.212, 24.159], [9.093, 5.92, 20.88], [1.102, 7.71, 24.162], [1.808, 0.576, 19.795], [2.25, 5.958, 24.581], [1.508, 8.591, 20.319], [2.251, 2.465, 24.574], [4.121, 0.046, 18.877], [3.952, 2.27, 20.799], [7.93, 2.476, 18.946], [3.687, 5.963, 23.05], [8.936, 9.463, 23.059], [5.054, 2.464, 24.519], [10.553, 4.323, 20.388], [7.495, 2.462, 24.579], [1.622, 9.437, 17.754], [6.379, 5.977, 20.567], [8.938, 2.462, 23.058], [10.203, 7.69, 20.508], [3.685, 2.464, 23.045], [8.951, 2.382, 17.091], [9.133, 2.473, 20.763], [10.349, 7.71, 22.577], [3.795, 4.201, 19.237], [2.502, 2.547, 19.038], [7.646, 9.474, 18.266], [5.096, 7.711, 22.567], [2.573, 9.47, 19.179], [0.524, 4.97, 13.704], [10.48, 3.695, 16.978], [4.796, 0.64, 16.954], [0.503, 3.118, 14.91], [3.384, -0.046, 16.412], [8.079, 10.61, 14.254], [5.067, 7.42, 17.007], [3.364, 7.258, 9.877], [5.328, 5.882, 13.484], [1.14, 2.676, 20.616], [3.739, 7.879, 18.927], [6.202, 4.237, 13.784], [1.403, 4.297, 18.6], [4.584, 3.284, 13.772], [0.667, 8.312, 15.345], [1.058, 1.988, 17.62], [1.858, 7.291, 16.11], [2.72, 1.785, 14.859], [6.956, 2.533, 13.996], [1.431, 1.783, 12.71], [1.98, 4.469, 13.039], [5.768, 9.421, 17.114], [4.165, 2.157, 17.697], [3.499, 8.067, 15.978], [1.905, 5.762, 15.286], [7.303, 4.944, 15.002], [10.092, 0.714, 16.932], [6.622, 0.919, 18.403]]}, "run_times": ["melt and quench of 2 cells with the learned potential PET-MAD, 64 runs (173 atoms): 3,276 to 6,754 s each on 4 vCPUs (AMD EPYC).", "r²SCAN relaxation, 128 runs (173 atoms): 110 to 1,056 s each on 16 vCPUs (AMD EPYC, Intel Xeon).", "HSE06 single point, 4 runs (173 atoms): 512 to 878 s each on 16 vCPUs (AMD EPYC, Intel Xeon)."]}